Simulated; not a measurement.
{"formula": "K2CeYSe4", "space_group": "P2/m", "property": "relaxed structure and formation energy", "method": {"name": "r²SCAN+rVV10", "program": "dft"}, "notes": ["A learned potential took the relaxation's first steps, and DFT finished it. No distortion of lower symmetry was looked for, except any that an order of spins or orbitals brings, so the crystal may be unstable against one.", "The hull is built from a list of measured and predicted phases of these elements, in the same method. Most of those were relaxed by a learned potential and then loosely by DFT, which in a few left the potential's cell as it was.", "In our tests the cohesive energies of 22 transition metals missed by 0.4 eV per atom on average, and a compound carries its elements' errors in proportion.", "A label such as K1 counts that element's sites, in the structure's order.", "The formation energy is relative to bcc K, fcc Ce, hcp Y (ferromagnetic in r²SCAN+rVV10, unlike the real metal; the moments lower that metal by about 40 meV per Y atom) and trigonal Se.", "Our list of phases has no other structure of this formula, so none was compared.", "r²SCAN leaves the 4f electron of trivalent Ce at the Fermi level, which can make an insulator a metal. A partly filled 4f shell has several states in r²SCAN, and a calculation can end in one that is up to 0.1 eV per atom above the lowest.", "r²SCAN+rVV10 can choose the wrong magnetic order, or give one to a crystal that really has none.", "The moment on Ce is the spin alone, without the orbital moment, which opposes the spin and is usually larger."], "caution": "Some of these results are doubtful; see the notes after them.", "values": {"formation_energy_eV_per_atom": -2.038, "energy_above_hull_meV_per_atom": 6, "cohesive_energy_eV_per_atom": 4.71, "band_gap_eV": 0.86, "gap_is_direct": true, "least_direct_gap_eV": 0.86, "density_g_per_cm3": 4.33, "volume_Å3_per_atom": 29.85, "magnetic_order": "ferromagnetic", "kind_of_order_is_decided_in_this_method": false, "net_moment_μB_per_formula_unit": 1.0, "dimensions_of_bonding": 3, "is_polar": false, "nearest_neighbours_Å": {"Y–Se": 2.89, "Ce–Se": 2.97, "K–Se": 3.26}, "neighbours": {"K1": "6 Se at 3.33 Å [KSe₆ octahedron, angles 80 to 100°]", "K2": "6 Se at 3.26 Å [KSe₆ octahedron, angles 79 to 101°]", "Ce": "6 Se (4 at 2.97 and 2 at 2.98 Å) [CeSe₆ octahedron, angles 85 to 95°]", "Y": "6 Se (2 at 2.89 and 4 at 2.90 Å) [YSe₆ octahedron, angles 85 to 95°]", "Se1": "1 Y at 2.89 Å, 2 Ce at 2.97 Å and 3 K (2 at 3.26 and 1 at 3.33 Å)", "Se2": "2 Y at 2.90 Å, 1 Ce at 2.98 Å and 3 K (1 at 3.26 and 2 at 3.33 Å)"}, "lowest_mixture_of_other_formulas": [{"formula": "KCeSe2", "space_group": "R-3m", "share_of_atoms": 0.5, "formation_energy_eV_per_atom": -2.028, "structure_is_by_analogy": true}, {"formula": "KYSe2", "space_group": "R-3m", "share_of_atoms": 0.5, "formation_energy_eV_per_atom": -2.06, "structure_is_by_analogy": true}], "energy_above_that_mixture_meV_per_atom": 6}, "structure": {"cell": {"a": 7.403, "b": 4.272, "c": 7.942, "beta": 108.06}, "sites": [["K", "1a", 0, 0, 0], ["K", "1e", 0.5, 0.5, 0], ["Ce", "1f", 0, 0.5, 0.5], ["Y", "1g", 0.5, 0, 0.5], ["Se", "2m", 0.2462, 0, 0.7125], ["Se", "2n", 0.2716, 0.5, 0.2909]], "relaxed_in": "r²SCAN+rVV10", "before_relaxation": {"source": "a calculated one from the Alexandria database", "space_group": "P2/m", "cell": {"a": 7.45, "b": 4.303, "c": 8.066, "beta": 107.9}, "sites": [["K", "1a", 0, 0, 0], ["K", "1e", 0.5, 0.5, 0], ["Ce", "1f", 0, 0.5, 0.5], ["Y", "1g", 0.5, 0, 0.5], ["Se", "2m", 0.2435, 0, 0.7089], ["Se", "2n", 0.2716, 0.5, 0.2938]]}}, "notes_on_the_results": {"notes": ["Another state ties with parallel spins, which are shown by convention.", "The lowest orders that were compared lie within 1 meV per magnetic atom of each other, so in this method the crystal would order only below about 10 K, if at all, unless other pairs of spins couple more strongly.", "Through its 6 Se, Ce shares edges with 2 Ce and 4 Y. Through its 6 Se, Y shares edges with 4 Ce and 2 Y. That count leaves out K.", "The magnetic order is undecided, since the lowest states are too close to rank with confidence.", "The gap depends on the order: in r²SCAN+rVV10 and on the same k-points, another state, with opposed spins and no net moment, has a gap that is 0.07 eV wider.", "The band gap is direct, at the zone-boundary point k = (0.5, 0.5, −0.5). Both edges of the gap belong to the majority spin. The valence bands are as high at the zone-boundary point k = (0, 0.5, 0), to within 0.01 eV. Here k is in the reciprocal axes of the conventional cell.", "Beside the open 4f shell of trivalent Ce, the gap in r²SCAN+rVV10 usually opens at the 4f levels, and one of this size was typically a third of HSE06's in our tests."], "on_the_method": {"known_error": "On compounds with a large volume per atom in our tests, it missed measured formation enthalpies by 0.06 eV per atom and volumes by 1.7% on average. Its competing phases and elements may have used any of our builds. Put on one zero, their energies agreed within 0.13 meV per atom in nine of ten, but about one magnetic run in fifty ended in another state."}}, "run_times": {"relaxation_and_ground_state": ["The learned potential PET-MAD, first guess at the structure, which DFT may not use (8 atoms): 13 s on 4 vCPUs (Intel Xeon).", "r²SCAN+rVV10 single point, 6 runs (8 atoms, spin-polarised): from 44 s (54 k-points, light settings) to 53 s (36 k-points) on 4 vCPUs (Intel Xeon), summing to 4.7 min.", "r²SCAN+rVV10 single point, 11 runs (spin-polarised): from 12 s (16 atoms, 30 k-points, light settings) to 86 s (8 atoms, 192 k-points) on 16 vCPUs, summing to 7.2 min.", "r²SCAN+rVV10 relaxation (8 atoms, 80 k-points, spin-polarised, 6 steps): 1.9 min on 16 vCPUs (Intel Xeon).", "r²SCAN+rVV10 single point (8 atoms, 54 k-points, light settings): 12 s on 4 vCPUs (Intel Xeon).", "r²SCAN+rVV10 single point with band energies, 2 runs (8 atoms, 168 k-points, spin-polarised): 46 s (bands at 20 k-points) and 1.8 min (bands at 169 k-points) on 16 vCPUs (Intel Xeon).", "Together these used 3.5 vCPU-hours."]}}